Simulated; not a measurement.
{"material": "amorphous Hf₀.₈Mg₀.₂O₁.₈ on monolayer MoS₂", "family": "amorphous insulators on monolayer channels", "design": {"channel": "MoS2", "host": "Hf", "guest": "Mg", "share": 0.2, "nitrogen": 0}, "what": "one periodic stack of amorphous Hf₀.₈Mg₀.₂O₁.₈ and monolayer MoS₂, with two interfaces", "formula": "Hf32Mg8Mo12H8O76S24", "method": "A stack is periodic, with one perfect trigonal prismatic sheet of 12 formula units between the two faces of a film of the insulator. The film was melted and quenched alone by the learned potential PET-MAD, with every mass set to 25 u, and four hydrogens on each face, which extra anions balance (two H₂O in an oxide). Restraints kept it within 21 Å, the anions apart, and each hydrogen on an anion near its face. That potential, with D3's dispersion, laid the sheet on the film and set the stack's height. Then r²SCAN+rVV10 relaxed its atoms for up to about eight steps at Γ, and r²SCAN at one other k-point lined up the sheet and the film's middle by the potentials at their atoms. The insulator's edges are medians over 6 cells of the glass alone, which PET-MAD quenched and r²SCAN relaxed. They are from PBE0 with 1/ε∞ of exact exchange, in one snapshot of PET-MAD's zero-point and 300 K vibrations. The sheet is cut from the 2H crystal, as r²SCAN+rVV10 relaxes that. Its edges are the free sheet's in HSE06, each moved as spin–orbit coupling moves r²SCAN's. The code is our DFT code, but for the crystal, the spin–orbit shifts and the glass's ε∞, which are VASP's.", "check_against_measurements": {"summary": "This method failed its check, against 20 barriers for holes by photoemission on MoS₂ and WS₂ of one or more layers. A change of insulator was 1.31 eV off (root mean square), where 0.5 was allowed and predicting no change gives 1.28. The values were 1.0 eV off, and the worst, one each of TiO₂ and ZnO, 2.5 eV. Three changes of channel on silica were 0.95 eV off, against 0.57. Six conduction edges by internal photoemission were from 0.4 eV too low to 1.4 eV too high. These figures are from before hydrogen was tethered to the anions in the melt. The channel's gap, which the barrier for electrons subtracts, is unchecked, as are the density, the permittivity and the bonds.", "properties": {}}, "caveats": ["The barriers rest on the dipoles of the film's faces, which the potential and the assumed amount of hydrogen set, and the standard errors leave that out. The potential feels no long-range field, and nothing keeps a film unpolarised. So a stack's barriers are for the film's middle, between faces whose own can differ by 2 eV. An insulator that is grown on a sheet may meet it quite differently, and its screening of the sheet's gap isn't included.", "A stack has a gap if r²SCAN gives it over 0.3 eV at its one k-point. The others are averaged in, and the mean is unsound if they are the majority.", "By our own rule, a cell is partly crystallised if its cations' strongest Bragg peak is over half a perfect crystal's. Glassy ones have 0.15 to 0.4 of it, and some lie between.", "The hybrid's gaps of these glasses can miss those of real films by about 2 eV either way. Silica's is 9.9 eV against a measured 8.9 (Afanas'ev and Stesmans, 2000).", "The quick quench leaves defects in some films, such as molecules of water, or silicon with under four anions."], "against_photoemission": "This very pair wasn't compared. In the check's HfO₂ on multilayer MoS₂, the barrier for holes is 0.19 eV above the median of 2 series of measurements (whose values span 0.2 eV). This design may miss by another amount.", "this_stack": {"electron_barrier_ev": 2.671, "hole_barrier_ev": 1.429, "r2scan_gap_at_one_k_point_ev": 2.086}, "mean_of_all_stacks": {"electron_barrier_ev": 2.757, "hole_barrier_ev": 1.343, "percent_with_a_gap": 100.0}, "partly_crystallised": false, "strongest_bragg_peak_of_the_cations": 0.254, "closest_pair_across_without_hydrogen": {"atoms": "S–O", "angstrom": 2.84}, "hydrogens_on_no_anion": 0, "oxygens_with_two_or_more_hydrogens": 1, "quench_ps": 13.8, "structure_from_learned_potential": {"lattice_angstrom": [[11.0, 0.0, 0.0], [-5.5, 9.526, 0.0], [0.0, 0.0, 24.058]], "sites_fractional": [["Mo", 0.1737, 0.6693, 0.0637], ["S", 0.84, 0.3346, 0.9992], ["S", 0.8407, 0.335, 0.1286], ["Mo", 0.3403, 0.0023, 0.0642], ["S", 0.0067, 0.67, 1.0], ["S", 0.0064, 0.6705, 0.1277], ["Mo", 0.1731, 0.1674, 0.0637], ["S", 0.8409, 0.8355, 0.9991], ["S", 0.8413, 0.8365, 0.1289], ["Mo", 0.3418, 0.5005, 0.0626], ["S", 0.0065, 0.1672, 0.9988], ["S", 0.0067, 0.1673, 0.1285], ["Mo", 0.5079, 0.8363, 0.0632], ["S", 0.1712, 0.4995, 0.0001], ["S", 0.1754, 0.5006, 0.1267], ["Mo", 0.5068, 0.3344, 0.0639], ["S", 0.1744, 0.0022, 0.9992], ["S", 0.1738, 0.0024, 0.1287], ["Mo", 0.6772, 0.6695, 0.0644], ["S", 0.3395, 0.3328, 0.9988], ["S", 0.3401, 0.3351, 0.1281], ["Mo", 0.8405, 0.0014, 0.0637], ["S", 0.5135, 0.6695, 0.9997], ["S", 0.5076, 0.6688, 0.1275], ["Mo", 0.6739, 0.1685, 0.0639], ["S", 0.3403, 0.8368, 0.9995], ["S", 0.3408, 0.8353, 0.1284], ["Mo", 0.8402, 0.5014, 0.0641], ["S", 0.5072, 0.1681, 0.9995], ["S", 0.5075, 0.1685, 0.1287], ["Mo", 0.0071, 0.837, 0.0638], ["S", 0.6744, 0.5023, 0.9997], ["S", 0.6738, 0.5016, 0.1289], ["Mo", 0.0052, 0.3323, 0.0638], ["S", 0.6745, 0.0028, 0.9988], ["S", 0.6737, 0.0018, 0.1282], ["O", 0.6857, 0.3037, 0.7088], ["Hf", 0.7354, 0.8944, 0.8001], ["Hf", 0.2464, 0.118, 0.6051], ["O", 0.2114, 0.1945, 0.7989], ["O", 0.3461, 0.6554, 0.9102], ["O", 0.9573, 0.1464, 0.7305], ["O", 0.5344, 0.3538, 0.7775], ["O", 0.3751, 0.58, 0.5566], ["O", 0.9636, 0.3345, 0.6682], ["O", 0.1968, 0.6884, 0.5852], ["Hf", 0.4068, 0.2047, 0.4894], ["O", 0.7034, 0.4106, 0.871], ["Hf", 0.6628, 0.2353, 0.3405], ["O", 0.3353, 0.3417, 0.4696], ["O", 0.6049, 0.6422, 0.499], ["Hf", 0.383, 0.385, 0.8052], ["Hf", 0.5495, 0.3799, 0.6921], ["O", 0.3377, 0.7348, 0.324], ["O", 0.6008, 0.5098, 0.6207], ["Hf", 0.2573, 0.0773, 0.7478], ["Hf", 0.7324, 0.7182, 0.6481], ["Hf", 0.0896, 0.9407, 0.4634], ["O", 0.4617, 0.2001, 0.3137], ["O", 0.4091, 0.093, 0.5597], ["Hf", 0.9445, 0.6298, 0.3896], ["O", 0.6425, 0.9864, 0.7411], ["O", 0.5762, 0.7607, 0.6316], ["Hf", 0.6683, 0.5292, 0.539], ["O", 0.95, 0.8061, 0.6625], ["Hf", 0.2978, 0.8793, 0.5366], ["Hf", 0.6847, 0.962, 0.5865], ["Hf", 0.9921, 0.2297, 0.8135], ["O", 0.1724, 0.7891, 0.3857], ["O", 0.0866, 0.5981, 0.2326], ["O", 0.774, 0.2215, 0.4297], ["O", 0.94, 0.8098, 0.405], ["Mg", 0.9508, 0.9858, 0.6885], ["Mg", 0.7316, 0.3755, 0.7915], ["O", 0.6353, 0.9051, 0.5057], ["Hf", 0.4354, 0.8753, 0.7712], ["O", 0.7131, 0.3361, 0.2624], ["O", 0.0661, 0.5402, 0.3419], ["Mg", 0.5041, 0.0849, 0.6273], ["Hf", 0.3417, 0.0294, 0.371], ["O", 0.5141, 0.2164, 0.4151], ["Hf", 0.9457, 0.3231, 0.5844], ["O", 0.4824, 0.4559, 0.8785], ["Hf", 0.0169, 0.7103, 0.6046], ["Hf", 0.1615, 0.7456, 0.2963], ["O", 0.4572, 0.6959, 0.4086], ["O", 0.2603, 0.9499, 0.296], ["O", 0.8308, 0.9395, 0.6235], ["O", 0.091, 0.4018, 0.5252], ["O", 0.707, 0.735, 0.8462], ["O", 0.8332, 0.262, 0.793], ["Hf", 0.8074, 0.0674, 0.4608], ["Hf", 0.5148, 0.6518, 0.878], ["O", 0.8038, 0.8313, 0.7339], ["O", 0.4045, 0.1605, 0.6715], ["Hf", 0.1527, 0.5916, 0.7248], ["Hf", 0.2609, 0.3803, 0.54], ["O", 0.1143, 0.3542, 0.8724], ["Mg", 0.9162, 0.4659, 0.2793], ["O", 0.0234, 0.6383, 0.6851], ["Mg", 0.7116, 0.364, 0.4478], ["O", 0.7231, 0.9034, 0.4004], ["O", 0.2924, 0.7219, 0.4812], ["Hf", 0.9732, 0.349, 0.3898], ["Hf", 0.7823, 0.19, 0.7117], ["Mg", 0.0935, 0.5822, 0.514], ["O", 0.0813, 0.7816, 0.5131], ["O", 0.089, 0.8989, 0.7621], ["O", 0.0324, 0.5755, 0.8821], ["O", 0.881, 0.0414, 0.8439], ["O", 0.3823, 0.5661, 0.8122], ["O", 0.2358, 0.7033, 0.7951], ["O", 0.6986, 0.1265, 0.6315], ["O", 0.1903, 0.4326, 0.3943], ["O", 0.1772, 0.0932, 0.5228], ["Mg", 0.471, 0.7129, 0.4913], ["Mg", 0.1957, 0.2633, 0.4103], ["O", 0.5405, 0.8388, 0.8322], ["O", 0.3604, 0.3769, 0.7134], ["O", 0.152, 0.1122, 0.6808], ["O", 0.5373, 0.0172, 0.3552], ["O", 0.343, 0.772, 0.699], ["O", 0.7832, 0.5818, 0.4585], ["Hf", 0.3684, 0.6918, 0.6228], ["O", 0.6085, 0.3349, 0.5152], ["O", 0.9251, 0.5597, 0.7857], ["O", 0.1272, 0.4145, 0.7635], ["O", 0.9534, 0.671, 0.3068], ["O", 0.7207, 0.5788, 0.7121], ["Hf", 0.9235, 0.7167, 0.7394], ["O", 0.3917, 0.0236, 0.7784], ["O", 0.9926, 0.1845, 0.4224], ["O", 0.2354, 0.5176, 0.6662], ["Hf", 0.7613, 0.7668, 0.4452], ["O", 0.9255, 0.4933, 0.5718], ["O", 0.1246, 0.2651, 0.6063], ["O", 0.8588, 0.2671, 0.3206], ["O", 0.0163, 0.5239, 0.4407], ["Hf", 0.2467, 0.636, 0.3996], ["O", 0.2063, 0.0902, 0.402], ["O", 0.4609, 0.8977, 0.5906], ["O", 0.8306, 0.6918, 0.5764], ["O", 0.3141, 0.9878, 0.4636], ["O", 0.6323, 0.8057, 0.2833], ["O", 0.8988, 0.9317, 0.4867], ["O", 0.782, 0.4311, 0.372], ["O", 0.189, 0.9105, 0.6059], ["O", 0.3815, 0.3086, 0.5741], ["Hf", 0.1483, 0.3085, 0.6904], ["Hf", 0.2001, 0.5565, 0.8575], ["Hf", 0.5476, 0.8396, 0.3476], ["O", 0.8342, 0.1446, 0.5406], ["H", 0.14, 0.5711, 0.2091], ["H", 0.6506, 0.3651, 0.2476], ["H", 0.7193, 0.8221, 0.2681], ["H", 0.4264, 0.159, 0.2776], ["H", 0.0492, 0.6588, 0.9017], ["H", 0.9644, 0.5739, 0.8245], ["H", 0.6291, 0.4342, 0.8792], ["H", 0.7811, 0.4609, 0.8961]]}, "structure_after_r2scan": {"lattice_angstrom": [[11.0, 0.0, 0.0], [-5.5, 9.526, 0.0], [0.0, 0.0, 24.058]], "sites_fractional": [["Mo", 0.1884, 0.6752, 0.0631], ["S", 0.8541, 0.341, 0.9988], ["S", 0.8547, 0.3416, 0.1288], ["Mo", 0.3543, 0.0082, 0.064], ["S", 0.0211, 0.6757, 0.9987], ["S", 0.0216, 0.6774, 0.1274], ["Mo", 0.1877, 0.1752, 0.0636], ["S", 0.855, 0.843, 0.9981], ["S", 0.8554, 0.8426, 0.1286], ["Mo", 0.3552, 0.5073, 0.0622], ["S", 0.0207, 0.1746, 0.9984], ["S", 0.0206, 0.1743, 0.1286], ["Mo", 0.5212, 0.8423, 0.0628], ["S", 0.1857, 0.5058, 0.9989], ["S", 0.1901, 0.5079, 0.1271], ["Mo", 0.5208, 0.3414, 0.0637], ["S", 0.1888, 0.0095, 0.9984], ["S", 0.1874, 0.0085, 0.1286], ["Mo", 0.6903, 0.676, 0.0637], ["S", 0.3537, 0.3393, 0.9983], ["S", 0.3544, 0.3422, 0.1283], ["Mo", 0.854, 0.0083, 0.0634], ["S", 0.5256, 0.6758, 0.9982], ["S", 0.5213, 0.6749, 0.1274], ["Mo", 0.6874, 0.1749, 0.0637], ["S", 0.3541, 0.8429, 0.9985], ["S", 0.3546, 0.8409, 0.1285], ["Mo", 0.8549, 0.5083, 0.0638], ["S", 0.5205, 0.1745, 0.9988], ["S", 0.5209, 0.175, 0.1289], ["Mo", 0.0212, 0.8432, 0.063], ["S", 0.6885, 0.5085, 0.9992], ["S", 0.6884, 0.5084, 0.1288], ["Mo", 0.0204, 0.3406, 0.0637], ["S", 0.6881, 0.0094, 0.9982], ["S", 0.6868, 0.0076, 0.1284], ["O", 0.6853, 0.304, 0.7154], ["Hf", 0.7413, 0.9034, 0.8032], ["Hf", 0.2533, 0.1299, 0.605], ["O", 0.1939, 0.1788, 0.8014], ["O", 0.3476, 0.6616, 0.9059], ["O", 0.9653, 0.151, 0.7317], ["O", 0.5169, 0.3403, 0.7863], ["O", 0.3677, 0.56, 0.551], ["O", 0.965, 0.3268, 0.6631], ["O", 0.1892, 0.6917, 0.5864], ["Hf", 0.4081, 0.2113, 0.4857], ["O", 0.675, 0.3727, 0.8788], ["Hf", 0.6594, 0.2262, 0.3416], ["O", 0.3337, 0.3432, 0.4628], ["O", 0.6071, 0.6474, 0.497], ["Hf", 0.3634, 0.3761, 0.8149], ["Hf", 0.5455, 0.3808, 0.703], ["O", 0.3338, 0.7284, 0.3219], ["O", 0.5563, 0.5064, 0.6364], ["Hf", 0.2545, 0.0789, 0.7483], ["Hf", 0.7207, 0.7171, 0.6533], ["Hf", 0.0842, 0.9508, 0.4646], ["O", 0.4592, 0.1937, 0.3135], ["O", 0.4088, 0.0999, 0.5578], ["Hf", 0.9442, 0.637, 0.3867], ["O", 0.6512, 0.9931, 0.7385], ["O", 0.5707, 0.7552, 0.6202], ["Hf", 0.5894, 0.5078, 0.5526], ["O", 0.9389, 0.8021, 0.6621], ["Hf", 0.291, 0.8829, 0.5371], ["Hf", 0.6794, 0.9643, 0.5856], ["Hf", 0.0077, 0.2308, 0.8121], ["O", 0.1763, 0.7915, 0.3826], ["O", 0.0793, 0.5831, 0.2315], ["O", 0.768, 0.2216, 0.4324], ["O", 0.9527, 0.8249, 0.405], ["Mg", 0.9503, 0.9832, 0.6901], ["Mg", 0.7244, 0.365, 0.7985], ["O", 0.6261, 0.9058, 0.5056], ["Hf", 0.4425, 0.8779, 0.7662], ["O", 0.7091, 0.3247, 0.2621], ["O", 0.0646, 0.5398, 0.3416], ["Mg", 0.504, 0.0923, 0.6255], ["Hf", 0.3342, 0.0227, 0.3697], ["O", 0.5167, 0.2182, 0.414], ["Hf", 0.9056, 0.3199, 0.5849], ["O", 0.4825, 0.4616, 0.8835], ["Hf", 0.9999, 0.7118, 0.6024], ["Hf", 0.1606, 0.7406, 0.2936], ["O", 0.4495, 0.6936, 0.4079], ["O", 0.2586, 0.9454, 0.2934], ["O", 0.8182, 0.9425, 0.6303], ["O", 0.0724, 0.3938, 0.5343], ["O", 0.7172, 0.7523, 0.8527], ["O", 0.8452, 0.2672, 0.7932], ["Hf", 0.8004, 0.0643, 0.4603], ["Hf", 0.5202, 0.6581, 0.8775], ["O", 0.8052, 0.8325, 0.7385], ["O", 0.4113, 0.1766, 0.6685], ["Hf", 0.1653, 0.5997, 0.7184], ["Hf", 0.2348, 0.357, 0.532], ["O", 0.1693, 0.3624, 0.8616], ["Mg", 0.9082, 0.4596, 0.2821], ["O", 0.0216, 0.6383, 0.6871], ["Mg", 0.7078, 0.3827, 0.4441], ["O", 0.717, 0.9004, 0.3993], ["O", 0.287, 0.7225, 0.4834], ["Hf", 0.9636, 0.3496, 0.3913], ["Hf", 0.7881, 0.1963, 0.7135], ["Mg", 0.088, 0.5794, 0.5161], ["O", 0.0693, 0.7873, 0.515], ["O", 0.0905, 0.8971, 0.7611], ["O", 0.0308, 0.5438, 0.8799], ["O", 0.884, 0.0541, 0.8475], ["O", 0.3986, 0.5731, 0.8088], ["O", 0.2412, 0.7086, 0.7903], ["O", 0.702, 0.1446, 0.6283], ["O", 0.1819, 0.4333, 0.398], ["O", 0.1797, 0.1164, 0.521], ["Mg", 0.4686, 0.7118, 0.489], ["Mg", 0.1916, 0.2628, 0.4041], ["O", 0.5437, 0.8446, 0.8297], ["O", 0.3466, 0.364, 0.7226], ["O", 0.1517, 0.1053, 0.682], ["O", 0.5294, 0.0091, 0.3566], ["O", 0.358, 0.7686, 0.6945], ["O", 0.7684, 0.5855, 0.4338], ["Hf", 0.3633, 0.6838, 0.6149], ["O", 0.6105, 0.3618, 0.5126], ["O", 0.894, 0.562, 0.7964], ["O", 0.1274, 0.426, 0.7611], ["O", 0.9527, 0.6711, 0.3038], ["O", 0.7189, 0.5785, 0.716], ["Hf", 0.9227, 0.7135, 0.7414], ["O", 0.3957, 0.023, 0.7705], ["O", 0.99, 0.1858, 0.425], ["O", 0.2398, 0.5145, 0.6616], ["Hf", 0.7595, 0.7634, 0.4423], ["O", 0.9169, 0.5018, 0.5725], ["O", 0.159, 0.2605, 0.6079], ["O", 0.8551, 0.2535, 0.3221], ["O", 0.0133, 0.5314, 0.4416], ["Hf", 0.2411, 0.6368, 0.3999], ["O", 0.2049, 0.0915, 0.3997], ["O", 0.456, 0.9015, 0.591], ["O", 0.7875, 0.6561, 0.5838], ["O", 0.3057, 0.9889, 0.4639], ["O", 0.6265, 0.8003, 0.2818], ["O", 0.8919, 0.9295, 0.4877], ["O", 0.7955, 0.4232, 0.3687], ["O", 0.1791, 0.9193, 0.6035], ["O", 0.3943, 0.3233, 0.5639], ["Hf", 0.1535, 0.3086, 0.6888], ["Hf", 0.2111, 0.5614, 0.85], ["Hf", 0.5418, 0.8339, 0.3467], ["O", 0.8325, 0.1389, 0.5401], ["H", 0.1354, 0.5472, 0.2155], ["H", 0.6431, 0.3496, 0.2475], ["H", 0.7158, 0.8132, 0.2706], ["H", 0.4232, 0.1533, 0.2774], ["H", 0.0281, 0.5935, 0.9124], ["H", 0.95, 0.5661, 0.8298], ["H", 0.608, 0.408, 0.8839], ["H", 0.7486, 0.4187, 0.906]]}, "definitions": "The barrier for holes is the channel's valence edge less the insulator's, and that for electrons is the insulator's conduction edge less the channel's. By our own rule, the glass's valence edge passes over one filled level for every 20 anions, which in oxides usually puts it 0.2 to 0.7 eV under the highest, and with nitrogen can put it further. Its conduction edge passes over up to as many empty levels that are spread over fewer than ten atoms.", "run_times": ["r²SCAN and HSE06 on the channel in our DFT code, 2 runs (3 to 12 atoms): 8 to 30 s each on 16 vCPUs (AMD EPYC, Intel Xeon).", "melt, quench and vibrations of the glass with PET-MAD, 6 runs (98 atoms): 1,162 to 2,651 s each on 4 vCPUs (AMD EPYC, Intel Xeon).", "r²SCAN relaxation of the glass in our DFT code, 6 runs (98 atoms): 187 to 298 s each on 16 vCPUs (AMD EPYC).", "levels of the glass in our DFT code, once with HSE06 and twice with dielectric-dependent PBE0, 6 runs (98 atoms): 358 to 426 s each on 16 vCPUs (AMD EPYC).", "melt and quench of the film with PET-MAD, 16 runs (124 atoms): 1,850 to 2,844 s each on 4 vCPUs (AMD EPYC).", "relaxation of the sheet on the film with PET-MAD and D3, 16 runs (160 atoms): 450 to 684 s each on 4 vCPUs (AMD EPYC).", "r²SCAN+rVV10 relaxation of the stack in our DFT code, 16 runs (160 atoms): 81 to 270 s each on 16 vCPUs (AMD EPYC, Intel Xeon)."]}